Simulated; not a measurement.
{"formula": "ThTa4O12", "space_group": "I4/mmm", "property": "band gap", "method": {"name": "HSE06, without phonons or spin–orbit coupling, but for the values that name the coupling", "program": "dft", "known_error": "In our tests on 25 oxides of early transition metals to which it gave 2 to 4 eV, HSE06 missed the measured gap, mostly an edge of absorption, by 0.4 eV on average, and was usually too wide."}, "notes": ["The change that spin–orbit coupling makes to the gap is from HSE06 made self-consistent with it.", "Coordinates of k are in the reciprocal axes of the conventional cell."], "structure": {"cell": {"a": 7.86, "c": 7.753}, "sites": [["Th", "2a", 0, 0, 0], ["Ta", "8f", 0.25, 0.25, 0.25], ["O", "8h", 0.2692, 0.2692, 0], ["O", "16n", 0, 0.2386, 0.2097]], "relaxed_in": "r²SCAN", "starting_structure": "a calculated one from the Alexandria database"}, "values": {"band_gap_eV": 3.46, "gap_type": "indirect", "valence_top_at": "Γ", "conduction_bottom_at": "zone-boundary point k = (1, 0, 0)", "least_direct_gap_eV": 3.63, "least_direct_gap_at": "Γ", "band_gap_with_spin_orbit_eV": 3.47, "least_direct_gap_with_spin_orbit_eV": 3.57}, "ground_state": {"method": "r²SCAN", "program": "dft", "energy_above_hull_meV_per_atom": 57, "band_gap_eV": 2.48, "band_gap_with_spin_orbit_eV": 2.48, "magnetic_order": "none"}, "run_times": {"this_property": ["HSE06 single point with band energies, 2 runs (17 atoms): 8 s (32 k-points, bands at 2 k-points) and 18 s (3×3×3 k-mesh, bands at 1 k-point) on 16 vCPUs.", "HSE06+SOC single point with band energies (17 atoms, 3×3×3 k-mesh, bands at 1 k-point): 43 s on 16 vCPUs (AMD EPYC).", "Together these used 18 vCPU-minutes."]}}